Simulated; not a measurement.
{"formula": "Ba2GaSn", "space_group": "P2_1/m", "property": "Mössbauer parameters", "of": {"nucleus": "119Sn"}, "method": {"name": "r²SCAN", "program": "dft", "known_error": "In our tests its isomer shifts missed 27 measured ones by 0.12 mm/s on average, and its splittings were typically a quarter off, and too large for tin(II)."}, "notes": ["The parameters are for atoms at rest. Velocities are for the γ ray of 23.87 keV. The splitting has the sign of eQVzz, for the excited level's tabulated quadrupole moment Q of −132 mb (Stone, IAEA, INDC(NDS)-0833, 2021).", "The hyperfine field rests on the calculated magnetic order, leaves out its orbital and dipolar parts, and isn't given as a value. At Sb in Pd₂MnSb it was 15% too large (Phys. Rev. C 13, OSTI 7362589).", "The isomer shift is against CaSnO₃ or SnO₂, from the density at the nucleus by a straight line that is fitted to the measured shifts of 27 sites. How well it ranks similar crystals hasn't been tested.", "Spin–orbit coupling is left out, which can move the gradients at and beside Sn. In our tests it moved some heavy elements' by next to nothing, and Bi's in Bi₂Se₃ by over half.", "The gradients are those of the magnetic state, whose order, uneven filling of the orbitals or slight distortion can give a site a gradient or an asymmetry that the structure's symmetry forbids.", "Where the asymmetry is near 1, the signs and Vzz's axis say little.", "The remaining notes are on the crystal's structure and ground state.", "r²SCAN can choose the wrong magnetic order, or give one to a crystal that really has none."], "caution": "The crystal's structure or ground state is in some doubt; see the notes after the results.", "values": {"sites": {"Sn": {"isomer_shift_mm_per_s": 1.95, "quadrupole_splitting_mm_per_s": 0.98, "Vzz_1e21_V_per_m2": -10.4, "asymmetry": 0.91, "Vzz_axis": "at 89° to its shortest bond (to Ga)", "contact_hyperfine_field_T": null}}}, "structure": {"cell": {"a": 6.914, "b": 4.609, "c": 10.033, "beta": 107.89}, "sites": [["Ba", "2e", 0.2026, 0.25, 0.425], ["Ba", "2e", 0.712, 0.25, 0.9365], ["Ga", "2e", 0.1537, 0.25, 0.7836], ["Sn", "2e", 0.6481, 0.25, 0.2832]], "relaxed_in": "r²SCAN", "starting_structure": "a calculated one from the Alexandria database"}, "ground_state": {"method": "r²SCAN", "program": "dft", "energy_above_hull_meV_per_atom": 45, "magnetic_order": "antiferromagnetic"}, "notes_on_the_results": {"notes": ["At Sn the calculation gives a contact hyperfine field of size 3.2 T.", "By Löwdin's projections, Sn's valence shell holds 1.33 s and 2.98 p electrons, of which the p orbital along the axis of Vzz holds 1.11 electrons, and the two across it 0.94 each on average. These counts move charge from anions to cations, so they compare only between sites with like neighbours, and to about 0.03 electron. In our tests an imbalance of under 0.2 electron followed the gradient poorly. In a few test crystals an s electron was worth about +3.6 mm/s of shift, and a p electron −0.4.", "The remaining notes are on the crystal's structure and ground state.", "In r²SCAN, a gap as narrow as this crystal's is often half the real one, or less."]}, "run_times": {"this_property": ["r²SCAN single point with electric field gradients (8 atoms, 140 k-points, spin-polarised): 30 s on 16 vCPUs (AMD EPYC).", "r²SCAN single point (8 atoms, 140 k-points, spin-polarised): 42 s on 16 vCPUs (AMD EPYC).", "Together these used 19 vCPU-minutes."]}}